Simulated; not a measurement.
{"formula": "NbFeRhZn", "space_group": "F-43m", "property": "orbital make-up of the electronic states", "method": {"name": "r²SCAN, with Löwdin's projections of the states", "program": "our DFT code", "known_error": "In our tests on 61 crystals, our DFT code and VASP agreed within 0.05 eV on a centre and 1 point on a share nine times in ten, but another choice of orbitals often changes a share by 10 to 60% of itself, and typically moves a centre by 0.1 eV, or by 0.3 for an early metal's d and 0.7 for a metal's p."}, "notes": ["Our DFT code projects the states on free atoms' orbitals, made orthogonal by Löwdin's method, and our own script averages over energy, so counts and shares are approximate.", "A shell's centre is the mean energy of the middle 80% of its filled states, over all its element's atoms, and its marks are the means around their 10% and 90% points. Its count includes its share of the bonds, so a formally empty shell has one too.", "In our tests against measurement (in arXiv:1505.05245 and arXiv:2007.11150), r²SCAN put the d states of Zn and Cd 1.6 to 3.2 eV too high.", "Energies are from the Fermi level, and states are counted down to −12 eV, or −17 for Nb 4d and Zn 3d. A shell may have gaps between its marks, so its centre is a mean and needn't be a level. Weight in a distant band can pull a mark far out, and the centre too.", "Densities of states are of both spins, and are converged to about 5%, except beside narrow peaks and in dips. Those at the Fermi level are averaged over about 0.1 eV, so beside a steep edge they take in its tail.", "The rest of the states lies in shells that aren't named, such as most elements' outer s, or in no orbital, as between the atoms. Most metals' empty p shells aren't projected on, so their neighbours' counts and shares take in part of that weight.", "The remaining notes are on the crystal's structure and ground state.", "r²SCAN puts the magnetic metals Cr, Fe and Co too low in energy beside many of their compounds, so one that has been made can seem unstable, most of all where that element is among its competing phases.", "r²SCAN can give a metal moments that are too large, or that the real one lacks, and can choose the wrong order."], "caution": "The crystal's structure or ground state is in some doubt; see the notes after the results.", "structure": {"cell": {"a": 6.084}, "sites": [["Nb", "4a", 0, 0, 0], ["Fe", "4c", 0.25, 0.25, 0.25], ["Rh", "4d", 0.75, 0.75, 0.75], ["Zn", "4b", 0.5, 0.5, 0.5]], "relaxed_in": "r²SCAN", "starting_structure": "a calculated one from the Open Quantum Materials Database"}, "values": {"filled_shells": {"Nb 4d": {"electrons_per_atom": 4.4, "centre_eV": -2.72, "lower_mark_eV": -5.4, "upper_mark_eV": -0.6}, "Fe 3d": {"electrons_per_atom": 6.9, "centre_eV": -1.99, "lower_mark_eV": -3.8, "upper_mark_eV": -0.3}, "Rh 4d": {"electrons_per_atom": 8.4, "centre_eV": -3.14, "lower_mark_eV": -5.0, "upper_mark_eV": -1.4}, "Zn 3d": {"electrons_per_atom": 9.9, "centre_eV": -7.12, "lower_mark_eV": -7.3, "upper_mark_eV": -6.6}}, "states_at_the_fermi_level_per_eV_per_atom": 0.54, "mean_states_per_eV_per_atom_in_ranges_from_the_fermi_level": {"−1.5 to 0 eV": 0.9, "−0.3 to 0 eV": 0.94, "0 to 0.3 eV": 0.5, "0 to 1.5 eV": 0.47}, "shares_at_the_fermi_level_percent": {"Fe 3d": 50, "Nb 4d": 15, "Rh 4d": 15, "Zn 3d": 1, "the rest": 19}, "states_at_the_fermi_level_per_eV_per_atom_of_its_element": {"Nb 4d": 0.33, "Fe 3d": 1.08, "Rh 4d": 0.33, "Zn 3d": 0.014}}, "ground_state": {"method": "r²SCAN", "program": "our DFT code", "energy_above_hull_meV_per_atom": 103, "magnetic_order": "antiferromagnetic"}, "notes_on_the_results": {"notes": ["Within 1.5 eV of the Fermi level the density of states, per eV and atom and averaged over about 0.1 eV, is highest (1.21) at −0.55 eV. It stays above half of that from −1.38 to −0.03 eV. Within 1.5 eV of the Fermi level it is lowest (0.33) at +1.15 eV.", "The remaining notes are on the crystal's structure and ground state.", "In its magnetic order, a distortion strains the crystal by up to 1.3%, which is averaged out in the structure that is given."]}, "run_times": {"this_property": ["Our DFT code, r²SCAN single point with density of states (16 atoms, 7×7×7 k-mesh, 12×12×12 k-mesh for the density of states, spin-polarised): 2.5 min on 16 vCPUs (AMD EPYC)."]}}